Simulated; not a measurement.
{"formula": "TiV3Sb2(PO4)6", "space_group": "P1", "property": "orbital make-up of the electronic states", "method": {"name": "r²SCAN+U (U = 1.4 eV on Ti and 1 eV on V), with Löwdin's projections of the states", "program": "our DFT code", "known_error": "In our tests on eleven compounds of Cr to Ni, VASP's U, which acts on other orbitals than our DFT code's, gave the d states 1 to 9 points more of the valence edge, in one made the lowest empty state another band's, and moved the d states' centre up by up to 0.4 eV and the anion's p down by up to 0.6 in the five where those were compared, while another choice of orbitals often changes a share by 10 to 60% of itself."}, "notes": ["Our DFT code projects the states on free atoms' orbitals, made orthogonal by Löwdin's method, and our own script averages over energy, so counts and shares are approximate.", "A shell's centre is the mean energy of the middle 80% of its filled states, over all its element's atoms, and its marks are the means around their 10% and 90% points. Its count includes its share of the bonds, so a formally empty shell has one too.", "What a shell has below the lowest energy that is counted, as in the 2s bands of N, O and F, is left out, so its count can be short.", "Energies are from the valence-band top, and states are counted down to −12 eV, or −17 for Sb 5s. A shell may have gaps between its marks, so its centre is a mean and needn't be a level. Weight in a distant band can pull a mark far out, and the centre too.", "The U lowers the filled states of the shell that it acts on and raises the empty ones, so these figures depend on its size.", "The shares of the highest filled and the lowest empty state are means over any states that are degenerate with them. Those within 0.3 eV can differ, since a flatter band nearby can outweigh that state.", "The rest of the states lies in shells that aren't named, such as most elements' outer s, or in no orbital, as between the atoms. Most metals' empty p shells aren't projected on, so their neighbours' counts and shares take in part of that weight.", "These states are calculated without spin–orbit coupling, which would split Sb 5p.", "The remaining notes are on the crystal's structure and ground state.", "In our tests on oxides, the gap in r²SCAN with a U missed measured ones by 0.5 eV on average, and was about as often too wide as too narrow.", "r²SCAN+U can choose the wrong magnetic order, or give one to a crystal that really has none.", "With a U, an order of the d orbitals can distort a crystal far more than it really does."], "caution": "The crystal's structure or ground state is in some doubt; see the notes after the results.", "structure": {"cell": {"a": 8.605, "b": 8.61, "c": 8.912, "alpha": 61.23, "beta": 61.24, "gamma": 60.05}, "sites": [["Ti", "1a", 0, 0, 0], ["V", "1a", 0.2063, 0.2059, 0.3886], ["V", "1a", 0.5009, 0.5003, 0.5005], ["V", "1a", 0.7045, 0.704, 0.8874], ["Sb", "1a", 0.3435, 0.337, 0.9831], ["Sb", "1a", 0.8431, 0.8416, 0.4819], ["P", "1a", 0.1047, 0.8152, 0.6873], ["P", "1a", 0.3201, 0.6036, 0.1841], ["P", "1a", 0.3984, 0.1063, 0.6815], ["P", "1a", 0.6013, 0.8933, 0.1873], ["P", "1a", 0.8175, 0.3991, 0.6787], ["P", "1a", 0.8971, 0.3203, 0.1814], ["O", "1a", 0.0482, 0.8491, 0.8616], ["O", "1a", 0.0916, 0.3001, 0.1835], ["O", "1a", 0.1323, 0.7648, 0.1796], ["O", "1a", 0.1358, 0.9793, 0.5181], ["O", "1a", 0.2464, 0.0539, 0.8533], ["O", "1a", 0.2664, 0.627, 0.6849], ["O", "1a", 0.3029, 0.4282, 0.1822], ["O", "1a", 0.3531, 0.548, 0.3575], ["O", "1a", 0.3721, 0.1412, 0.5094], ["O", "1a", 0.4255, 0.0879, 0.192], ["O", "1a", 0.4298, 0.2697, 0.6733], ["O", "1a", 0.4822, 0.6406, 0.0109], ["O", "1a", 0.5438, 0.7414, 0.3585], ["O", "1a", 0.5918, 0.9297, 0.684], ["O", "1a", 0.6309, 0.4329, 0.669], ["O", "1a", 0.634, 0.8734, 0.0138], ["O", "1a", 0.7457, 0.3475, 0.3549], ["O", "1a", 0.764, 0.9197, 0.1868], ["O", "1a", 0.7998, 0.5935, 0.6781], ["O", "1a", 0.8451, 0.2496, 0.8535], ["O", "1a", 0.8697, 0.4845, 0.0107], ["O", "1a", 0.9279, 0.7942, 0.6909], ["O", "1a", 0.9319, 0.1353, 0.1673], ["O", "1a", 0.9829, 0.3705, 0.5081]], "relaxed_in": "r²SCAN+U (U = 1.4 eV on Ti and 1 eV on V)", "starting_structure": "a calculated one from the Materials Project"}, "values": {"filled_shells": {"Ti 3d": {"electrons_per_atom": 2.0, "centre_eV": -3.44, "lower_mark_eV": -8.3, "upper_mark_eV": 0.0}, "V 3d": {"electrons_per_atom": 3.0, "centre_eV": -3.31, "lower_mark_eV": -8.1, "upper_mark_eV": -1.0}, "Sb 5s": {"electrons_per_atom": 1.8, "centre_eV": -8.65, "lower_mark_eV": -12.8, "upper_mark_eV": -3.0}, "Sb 5p": {"electrons_per_atom": 1.3, "centre_eV": -6.66, "lower_mark_eV": -9.6, "upper_mark_eV": -3.6}, "P 3p": {"electrons_per_atom": 1.0, "centre_eV": -7.56, "lower_mark_eV": -8.8, "upper_mark_eV": -4.7}, "O 2p": {"electrons_per_atom": 4.9, "centre_eV": -5.45, "lower_mark_eV": -8.8, "upper_mark_eV": -3.1}}, "shares_within_0.3_eV_of_the_valence_band_top_percent": {"Ti 3d": 79, "O 2p": 13, "V 3d": 3, "P 3p": 1, "Sb 5p": 1, "the rest": 3}, "shares_within_0.3_eV_of_the_conduction_band_bottom_percent": {"V 3d": 80, "O 2p": 12, "Sb 5p": 4, "P 3p": 1, "Ti 3d": 1, "the rest": 2}, "shares_of_the_highest_filled_state_percent": {"Ti 3d": 80, "O 2p": 14, "V 3d": 1, "P 3p": 1, "the rest": 2}, "shares_of_the_lowest_empty_state_percent": {"V 3d": 79, "O 2p": 11, "Sb 5p": 6, "Ti 3d": 1, "P 3p": 1, "the rest": 2}, "other_spins_edge_below_the_valence_band_top_eV": 2.58, "other_spins_edge_above_the_conduction_band_bottom_eV": 0.87, "top_and_bottom_have_opposite_spins": false}, "ground_state": {"method": "r²SCAN+U", "program": "our DFT code", "energy_above_hull_meV_per_atom": 62, "magnetic_order": "ferromagnetic", "kind_of_order_is_decided_in_this_method": false}, "notes_on_the_results": {"notes": ["The remaining notes are on the crystal's structure and ground state.", "The crystal's relaxation began in space group R3 with 36 atoms in the primitive cell, and didn't keep that symmetry.", "The magnetic order is undecided, since the lowest states are too close to rank with confidence.", "The gap depends on the order: in r²SCAN+U and on the same k-points, another state, with opposed spins and no net moment, has a gap that is 0.05 eV wider.", "The electrons with a U may settle in several states, and this is the lowest that a search found in this cell."]}, "run_times": {"this_property": ["Our DFT code, r²SCAN+U single point with density of states (36 atoms, 4×4×4 k-mesh, 8×8×8 k-mesh for the density of states, spin-polarised): 12 min on 16 vCPUs (AMD EPYC)."]}}